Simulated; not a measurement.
{"formula": "Fe3Pt", "space_group": "Pm-3m", "property": "relaxed structure and ground state", "method": {"name": "LAK", "program": "VASP 6.6.1", "in_general": "The crystal is relaxed with density functional theory in VASP, a plane-wave PAW code, using LAK, a meta-GGA functional, with spin. DFT starts from a learned potential's guess (PET-MAD or PET-OMat) where that lies near the starting structure, and from the starting structure too where the guess goes far. A few collinear magnetic orders are tried wherever a moment survives, and the relaxation keeps the starting symmetry unless such an order lowers it. All this is at 0 K, for perfectly ordered crystals, without zero-point energy, spin–orbit coupling, a Hubbard U or long-range dispersion forces. VASP gives the energies, forces and stresses, and our own optimiser moves the atoms and the cell, with the stress corrected for the finite cutoff."}, "values": {"volume_Å3_per_atom": 13.86, "density_g_per_cm3": 10.86, "formation_energy_eV_per_atom": -0.195, "band_gap_eV": 0.0, "magnetic_order": "ferromagnetic", "net_spin_moment_μB_per_formula_unit": 9.55, "largest_atomic_spin_moment_μB": 3.26}, "structure": {"cell": {"a": 3.813}, "sites": [["Fe", "3c", 0, 0.5, 0.5], ["Pt", "1a", 0, 0, 0]], "relaxed_in": "LAK", "starting_structure": "a measured one from the Crystallography Open Database", "before_relaxation": {"space_group": "Pm-3m", "cell": {"a": 3.73}, "sites": [["Fe", "3c", 0, 0.5, 0.5], ["Pt", "1a", 0, 0, 0]]}}, "measured": ["Measured at an unlisted temperature: a = 3.730 Å (Buschow et al., Journal of Magnetism and Magnetic Materials 38, 1, 1983; COD 1523353). The relaxed volume is 6.8% larger."], "notes_on_the_results": {"notes": ["Relaxed Fe₃Pt: space group Pm-3m, 4 atoms in the primitive cell, 13.86 Å³ per atom, 10.86 g/cm³", "Neighbours: Fe has 8 Fe at 2.70 Å and 4 Pt at 2.70 Å [cuboctahedron]. Pt has 12 Fe at 2.70 Å [cuboctahedron]. The shortest Pt–Pt distance is 3.81 Å.", "Formation energy: −0.195 eV per atom, from ferromagnetic bcc Fe (space group Im-3m) and fcc Pt (space group Fm-3m, ferromagnetic in LAK, unlike the real metal).", "Magnetism: ferromagnetic, with a net moment of 9.55 μB per formula unit (μ₀M = 2.007 T). The moments within atomic spheres, whose radii are about 0.4 of each atom's shortest bond and so grow with it, are Fe 3.26, Pt 0.45 μB.", "This is the lowest state found from nine collinear starts. On the structure relaxed from parallel spins, rougher runs with fewer k-points give the states these energies in meV per Fe, by the share of Fe–Fe pairs that are opposed: parallel, 0; 1/4 at 2.70 Å and half at 3.81 Å, +200; 1/3 at 2.70 Å and 1/3 at 3.81 Å, +217; half at 2.70 Å and 2/3 at 3.81 Å, +288. With each relaxed and with the full k-points, the best other state lies 196 meV per Fe higher. The list leaves out further states, from +323 up.", "Band gap (LAK): none, so it is a metal. The density of states at the Fermi level, averaged over about 0.1 eV, is 0.91 per eV per atom. Its spin polarisation is 79%, in favour of the minority spin."]}, "run_times": {"this_calculation": ["VASP, LAK single point, 10 runs (light settings): from 51 s (4 atoms, 5×5×5 k-mesh, spin-polarised) to 11 min (8 atoms, 250 k-points, spin-polarised) on 4 vCPUs (AMD EPYC), summing to 48 min.", "VASP, LAK single point, 2 runs (spin-polarised): 7.5 min (8 atoms, 432 k-points) and 7.9 min (16 atoms, 108 k-points, light settings) on 16 vCPUs (AMD EPYC).", "The learned potential PET-OMat, finite-difference Hessian to precondition DFT's relaxation, 5 runs: from 6 s (8 atoms) to 9 s (4 atoms) on 4 vCPUs (AMD EPYC), summing to 38 s.", "VASP, LAK relaxation (4 atoms, 500 k-points, spin-polarised, 3 steps): 5.2 min on 4 vCPUs (AMD EPYC).", "VASP, LAK relaxation, 4 runs (spin-polarised): from 4.7 min (4 atoms, 2,048 k-points, 3 steps) to 36 min (8 atoms, 160 k-points, 8 steps) on 16 vCPUs, summing to 87 min.", "VASP, LAK single point with band energies (4 atoms, 2,048 k-points, bands at 85 k-points, spin-polarised): 3.0 min on 16 vCPUs (Intel Xeon).", "Together these used 32 vCPU-hours."]}}